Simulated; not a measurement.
{"formula": "FePt4", "space_group": "R-3m", "property": "electric field gradients and quadrupole couplings", "method": {"name": "r²SCAN", "program": "dft", "known_error": "These runs use the DFT code's usual PAW data, as the ground state did."}, "notes": ["The gradients are for atoms at rest. Vzz is the tensor's principal value of largest size. A site's number counts its element's sites in the structure's order.", "Spin–orbit coupling is left out, which can move the gradients at and beside Pt. In our tests it moved some heavy elements' by next to nothing, and Bi's in Bi₂Se₃ by over half.", "The gradients are those of the magnetic state, whose order, uneven filling of the orbitals or slight distortion can give a site a gradient or an asymmetry that the structure's symmetry forbids. Where it makes a site's atoms differ, the largest is given.", "The remaining notes are on the crystal's structure and ground state.", "Another structure of this formula, one from Alexandria in space group I4/m, lies 47 meV per atom below the crystal.", "r²SCAN puts the magnetic metals Cr, Fe and Co too low in energy beside many of their compounds, so one that has been made can seem unstable, most of all where that element is among its competing phases.", "r²SCAN can give a metal moments that are too large, or that the real one lacks, and can choose the wrong order."], "caution": "Some of these results are doubtful; see the notes after them.", "structure": {"cell": {"a": 2.754, "c": 33.817}, "sites": [["Fe", "3a", 0, 0, 0], ["Pt", "6c", 0, 0, 0.2014], ["Pt", "6c", 0, 0, 0.3948]], "relaxed_in": "r²SCAN", "starting_structure": "a guess, made by putting other elements into another crystal's structure, and relaxing or resizing it with learned potentials"}, "values": {"sites": {"Fe": {"Vzz_1e21_V_per_m2": -3.52, "asymmetry": 0.0}, "Pt1": {"Vzz_1e21_V_per_m2": -4.1, "asymmetry": 0.0, "Vzz_axis": "along c"}, "Pt2": {"Vzz_1e21_V_per_m2": 5.31, "asymmetry": 0.0, "Vzz_axis": "along c"}}}, "ground_state": {"method": "r²SCAN", "program": "dft", "energy_above_hull_meV_per_atom": 112, "magnetic_order": "ferromagnetic"}, "notes_on_the_results": {"notes": ["At Pt1, a coarser mesh of k-points changes the gradient by 9%.", "By Löwdin's projections in the DFT code, Pt1's d orbitals hold 8.98 electrons, and dxy + dx²−y² − (dxz + dyz)/2 − dz² is −0.15, with z along the axis of Vzz; Pt2's d orbitals hold 8.99 electrons, and dxy + dx²−y² − (dxz + dyz)/2 − dz² is −0.04, with z along the axis of Vzz. These counts move charge from anions to cations, so they compare only between sites with like neighbours, and to about 0.03 electron. A positive imbalance makes Vzz more positive, but uneven p orbitals, which aren't counted, often outweigh it.", "The gradient at Pt1 and Pt2 is what is left of large parts that cancel.", "At Fe, a coarser mesh of k-points may change the gradient by up to a quarter, or by 0.04 × 10²¹ V/m² where it is small.", "We haven't compared a gradient at Pt1 and Pt2 with measurement, so the known error doesn't cover it."]}, "run_times": {"this_property": ["r²SCAN single point with electric field gradients (5 atoms, 5,400 k-points, spin-polarised): 74 s on 16 vCPUs (Intel Xeon).", "r²SCAN single point with electric field gradients on a coarser k-mesh as a check (5 atoms, 2,738 k-points, spin-polarised): 1.9 min on 4 vCPUs (Intel Xeon).", "r²SCAN single point (5 atoms, 1,568 k-points, spin-polarised): 60 s on 4 vCPUs (AMD EPYC).", "Together these used 31 vCPU-minutes."]}}